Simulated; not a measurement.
{"formula": "Y3Rh2Si2", "space_group": "Pbcm", "property": "magnetic ground state among collinear orders", "method": {"name": "r²SCAN", "program": "dft", "known_error": "On metals with no moment on V to Ni or in an f shell in our tests, it told rightly whether a magnet has a net moment or is an antiferromagnet in 4 of 7, gave moments to 7 of 18 that have no magnetic order, and made weak magnets' moments several times too large. Its competing phases and elements may have used one too. Put on one zero, their energies agreed within 0.13 meV per atom in nine of ten, but about one magnetic run in fifty ended in another state."}, "notes": ["The moments are spins alone, and a site's is that within a sphere whose radius is about 0.4 of its atom's shortest bond.", "A label such as Y1 counts that element's sites, in the structure's order.", "The polarisation is averaged over about 0.1 eV."], "caution": "Some of these results are doubtful; see the notes after them.", "values": {"magnetic_order": "ferromagnetic", "kind_of_order_is_decided_in_this_method": true, "net_moment_μB_per_formula_unit": 0.62, "magnetisation_T": 0.051, "site_moments_μB": {"Y1": 0.08, "Y2": 0.06}, "spin_polarisation_at_fermi_level_percent": 7, "list_of_orders": [{"order": "parallel spins", "energy_meV_per_magnetic_atom": 0}, {"order": "no moments", "energy_meV_per_magnetic_atom": 7.2}]}, "structure": {"cell": {"a": 5.637, "b": 7.761, "c": 12.999}, "sites": [["Y", "4d", 0.1246, 0.2465, 0.25], ["Y", "8e", 0.3615, 0.6046, 0.1044], ["Rh", "8e", 0.1437, 0.5277, 0.5882], ["Si", "4c", 0.1039, 0.25, 0], ["Si", "4d", 0.3573, 0.8944, 0.25]], "relaxed_in": "r²SCAN", "starting_structure": "a calculated one from the Materials Project"}, "ground_state": {"method": "r²SCAN", "program": "dft", "energy_above_hull_meV_per_atom": 0}, "notes_on_the_results": {"notes": ["By their coarse meshes of k-points, the list's energies can be several meV off.", "DFT often gives a metal weak moments that the real one lacks, so this one's may not be real.", "This is the lowest state found from ten collinear starts. The list's distances and energies, per Y, are from rougher runs with fewer k-points, on the structure relaxed from parallel spins. With the two compared states relaxed and with the full k-points, the best other state lies 7.1 meV per Y higher."]}}